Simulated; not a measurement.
{"conductor": "W (bcc)", "boundary": "Σ21 (541)[-111] symmetric tilt boundary", "disorientation_deg": 21.8, "series": ["The resistance of grain boundaries in W (bcc): symmetric tilt about [-111]", "The resistance of the Σ21 (541)[-111] symmetric tilt boundary in cubic conductors"], "method": "Landauer transmission at zero bias between two semi-infinite perfect crystals, from plane-wave PAW DFT in our DFT code, in r²SCAN, PBEsol, LAK (the meta-GGA of Lebeda, Aschebrock and Kümmel) and PBEsol+SOC (with spin–orbit coupling), all on one structure. The junction's potential comes from a slab of 112 atoms, with about 15 Å or more of each crystal, k-points that span 38 Å or more, a Gaussian smearing of 0.1 eV and no search for lower electronic states. Each crystal's potential comes from a bulk run of its own. The plane waves fade out smoothly around 330 eV in r²SCAN, 330 eV in PBEsol, 570 eV in LAK and 330 eV in PBEsol+SOC. The conductance per area, G, is averaged over the electrons' energies at 300 K, with the atoms at rest, and is summed over 1,404 inequivalent k-points in r²SCAN, which the program refined. With G₁ and G₂ the perfect crystals' ballistic conductances, the specific resistance is 1/G − (1/G₁ + 1/G₂)/2, a formula that takes the arriving electrons' directions to be randomised. 1 fΩ m² is 10⁻¹⁵ Ω m². In r²SCAN, PBEsol, LAK and PBEsol+SOC we left out the program's second self-consistent run, at 300 K and on refined k-points.", "structure_found_by": "The clean boundary is flat, ordered and at 0 K. 899 trials on interatomic potentials, ranked by the learned potential PET-MAD, proposed its forms. r²SCAN relaxed the best in a periodic bicrystal, whose boundaries are about 12 Å apart, and this is the lowest that ended soundly, or the simplest that ties with it. It was then set between two perfect crystals at r²SCAN's lattice, which were held at the offset of that bicrystal's grains, and r²SCAN relaxed the 25 Å between them again, in a slab with about 7 Å or more of each.", "tests": "On 15 ordered grain boundaries in 11 conductors, 25 Å of each crystal in the slab changed the resistance by at most 0.5%. Relaxing a region about 10 Å thicker around each of those boundaries changed its resistance by at most 2%. As a second code, SIESTA with TBtrans repeated 200 of our smaller ordered boundaries in PBEsol, on the same structures and by the same formula. Of those, 95 had a guest, and 183 were drawn at random. It gave no result on 2 more. Our DFT code's whole resistance differed from SIESTA's by a median 1.3%, and by at most 20%.", "lab_check": "This method missed its lab check. As a share of what measured polycrystals show for each boundary crossed, which is itself uncertain by up to twofold, the median resistance of clean coincidence boundaries was about 90% in Al, 20% in Cu and 20% in Ni. Against less certain measurements it was about 50% in Au and 80% in Mo. Aluminium's coherent twin resisted 9 times as much as in its one measurement, in each of two programs. Earlier studies by this method missed too, as real boundaries in bulk metals resisted more than the calculated ones.", "doubts": ["Some of these results are doubtful; see the notes after them."], "results": {"r²SCAN": {"specific_resistance_fOhm_m2": 1.33, "conductance_per_fOhm_m2": 0.3913, "perfect_crystal's_ballistic_conductance_per_fOhm_m2": 0.818, "percent_of_channels_reflected": 52.2, "program's_estimate_of_the_k_sum's_error_in_the_conductance_percent": 0.7}, "PBEsol": {"specific_resistance_fOhm_m2": 1.19, "conductance_per_fOhm_m2": 0.4353, "perfect_crystal's_ballistic_conductance_per_fOhm_m2": 0.902, "percent_of_channels_reflected": 51.7, "program's_estimate_of_the_k_sum's_error_in_the_conductance_percent": 0.7}, "LAK": {"specific_resistance_fOhm_m2": 1.61, "conductance_per_fOhm_m2": 0.3317, "perfect_crystal's_ballistic_conductance_per_fOhm_m2": 0.713, "percent_of_channels_reflected": 53.5, "program's_estimate_of_the_k_sum's_error_in_the_conductance_percent": 0.7}, "PBEsol+SOC": {"specific_resistance_fOhm_m2": 1.38, "conductance_per_fOhm_m2": 0.3715, "perfect_crystal's_ballistic_conductance_per_fOhm_m2": 0.765, "percent_of_channels_reflected": 51.4, "program's_estimate_of_the_k_sum's_error_in_the_conductance_percent": 0.8}}, "range_across_methods_as_percent_of_their_mean": 30.8, "resistivity_that_one_such_boundary_across_a_line_every_10_nm_would_add_uOhm_cm": {"r²SCAN": 13.3, "PBEsol": 11.9, "LAK": 16.1, "PBEsol+SOC": 13.8}, "copper_calculated_likewise": {"boundary": "Σ5 (210)[001] symmetric tilt boundary", "specific_resistance_fOhm_m2": {"r²SCAN": 0.142, "PBEsol": 0.14, "LAK": 0.146}, "this_boundary's_over_that": {"r²SCAN": 9.4, "PBEsol": 8.5, "LAK": 11}}, "the_boundary": {"about": "In r²SCAN, for the clean boundary in the periodic bicrystal. A bond joins atoms within 3.83 Å. An atom is disturbed if its neighbours lie, as a root mean square, over a tenth of the shortest bond from their places in either grain.", "lattice_constants_A": [3.169, 3.169, 3.169], "energy_J_m2": 2.556, "excess_volume_A3_per_A2": 0.22, "repeat's_area_A2": 32.5, "the_boundary's_plane_is": "a glide plane", "disturbed_atoms_per_nm2": 30.7, "net_bonds_missing_per_nm2": 0.0, "shortest_distances_A": {"bicrystal": {"W–W": 2.49}, "bulk": {"W–W": 2.74}}}, "its_electrons": {"method": "r²SCAN", "percent_reflected_at_0.15_eV_below_the_Fermi_level_at_it_and_0.15_eV_above": [50, 52, 55], "least_and_most_Bader_charge_e": {"between_the_crystals": {"W": [-0.1, 0.07]}, "in_the_lower_crystal": {"W": 0.02}}}, "structure": {"repeat_in_the_plane_A": [[2.7444, 0.0, 0.0], [0.0, 11.8573, 0.0]], "lower_crystal": {"fills_the_heights_below_A": 0.109, "vectors_A": [[2.7444, 0.0, 0.0], [0.0, 11.8573, 0.0], [-0.9148, 2.5408, 0.489]], "atoms_A": [["W", 0.686, 8.893, 6.221]]}, "atoms_between_A": [["W", 0.691, 2.121, 0.354], ["W", 2.514, 4.659, 0.84], ["W", 1.595, 7.191, 1.331], ["W", 0.683, 9.728, 1.814], ["W", 2.51, 0.417, 2.299], ["W", 1.596, 2.967, 2.797], ["W", 0.686, 5.505, 3.296], ["W", 2.52, 8.035, 3.782], ["W", 1.604, 10.579, 4.251], ["W", 0.687, 1.277, 4.737], ["W", 2.508, 3.824, 5.255], ["W", 1.602, 6.345, 5.765], ["W", 0.693, 8.867, 6.211], ["W", 2.522, 11.424, 6.668], ["W", 1.586, 2.132, 7.162], ["W", 0.67, 4.675, 7.746], ["W", 2.528, 7.188, 8.245], ["W", 1.643, 9.72, 8.603], ["W", 0.7, 0.454, 9.075], ["W", 2.433, 2.919, 9.608], ["W", 1.594, 5.547, 10.289], ["W", 0.797, 8.111, 10.709], ["W", 2.642, 10.685, 10.903], ["W", 1.475, 1.126, 11.736], ["W", 0.436, 3.62, 11.937], ["W", 1.809, 9.549, 12.948], ["W", 0.103, 7.054, 13.149], ["W", 1.27, 4.757, 13.983], ["W", 2.169, 2.182, 14.176], ["W", 0.222, 11.476, 14.596], ["W", 1.061, 8.848, 15.278], ["W", 2.072, 6.383, 15.81], ["W", 0.27, 3.791, 16.283], ["W", 1.156, 1.259, 16.64], ["W", 2.042, 10.603, 17.139], ["W", 0.214, 8.06, 17.723], ["W", 1.15, 5.495, 18.217], ["W", 2.065, 2.938, 18.674], ["W", 0.23, 0.416, 19.121], ["W", 1.136, 9.753, 19.63], ["W", 2.059, 7.205, 20.149], ["W", 0.232, 4.651, 20.635], ["W", 1.147, 2.107, 21.103], ["W", 2.058, 11.434, 21.589], ["W", 0.223, 8.895, 22.089], ["W", 1.138, 6.345, 22.586], ["W", 2.055, 3.799, 23.071], ["W", 0.223, 1.262, 23.555], ["W", 1.142, 10.588, 24.046], ["W", 2.063, 8.049, 24.532]], "upper_crystal": {"fills_the_heights_above_A": 24.776, "vectors_A": [[-2.7444, 0.0, 0.0], [0.0, -11.8573, 0.0], [0.9148, -2.5408, 0.489]], "atoms_A": [["W", 2.058, 2.964, 18.664]]}}, "notes_on_the_results": {"doubts": ["In the transmission's longer slab r²SCAN leaves a force of 0.12 eV/Å on a relaxed atom."]}, "run_times": ["r²SCAN relaxation between two leads, in our DFT code (78 atoms): 198 s on 32 vCPUs (AMD EPYC).", "r²SCAN transmission in our DFT code (112 atoms): 1,247 s on 32 vCPUs (AMD EPYC).", "PBEsol transmission in our DFT code (112 atoms): 3,227 s on 32 vCPUs (Intel Xeon).", "LAK transmission in our DFT code (112 atoms): 1,636 s on 32 vCPUs (AMD EPYC).", "PBEsol+SOC transmission in our DFT code (112 atoms): 736 s on one H100."]}